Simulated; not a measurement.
{"formula": "ZnGa5Al6", "space_group": "C2/m", "property": "optical response and colour of a metal", "method": {"name": "r²SCAN", "program": "dft", "known_error": "In our tests on 21 metals, its reflectance near 633 nm missed the measured one by 4 percentage points in the median, but by 19 to 28 in copper, TiN and AuAl₂, and in an earlier test by 38 in VN."}, "notes": ["The spectrum is that of independent particles, without local fields or spin–orbit coupling. The free electrons' damping isn't calculated, but taken as 0.1 eV. The transitions between bands are smeared by 0.1 eV, and their lifetimes, which would smooth peaks and dips, are left out.", "A reflectance is a flat surface's at normal incidence, and the colour is that of its mirror reflection in daylight. They and ε are means over polarisations. The film is free-standing and has that mean ε, and the sunlight is AM1.5G. The sphere is far smaller than the wavelength, and a value for a range is a mean over photon energy.", "The lowest plasmon is taken as the first energy at which ε₁ rises through zero with an ε₂ under 2, or under 5 if that zero is sharp. The strongest peak of energy loss can lie far higher. Over 8 eV ε₁ often grazes zero, so the plasmon can be many eV wide, and another zero could have counted. Its energy hasn't been tested against measurement."], "values": {"unscreened_plasma_energy_of_free_electrons_eV": 11.03, "least_unscreened_plasma_energy_over_polarisations_eV": 10.8, "polarisation_of_plasmon_and_onset": "none, as they are those of the mean ε", "lowest_plasmon_eV": 14.77, "interband_onset_eV": null, "reflectance_percent": {"450 nm": 93, "550 nm": 92, "633 nm": 92, "650 nm": 92}, "permittivity_at_633_nm": {"ε1": -62, "ε2": 21}, "interband_ε2": {"0.5 eV": 141, "0.75 eV": 70, "1 eV": 61, "1.25 eV": 57, "1.5 eV": 50, "2 eV": 18, "3 eV": 5.2, "5 eV": 1.0}, "plasmonic_quality_−ε1/ε2_at_633_nm": 3.0, "colour_CIELAB": {"L*": 97, "a*": 0, "b*": 0, "C*": 0}, "sunlight_absorbed_by_an_opaque_piece_percent": 8, "daylight_through_a_10_nm_film_percent": 8, "width_of_hyperbolic_range_eV": 0.0, "absorption_of_a_small_sphere_in_water_um2_per_um3": {"400 to 700 nm": 2.0, "700 to 1350 nm": 0.66}, "mean_interband_ε2_from_800_to_2500_nm": 68}, "structure": {"cell": {"a": 9.367, "b": 8.636, "c": 4.92, "beta": 100.51}, "sites": [["Zn", "2a", 0, 0, 0], ["Ga", "2d", 0, 0.5, 0.5], ["Ga", "4g", 0, 0.3296, 0], ["Ga", "4h", 0, 0.1632, 0.5], ["Al", "4i", 0.2501, 0, 0.7549], ["Al", "8j", 0.2485, 0.1653, 0.2513]], "relaxed_in": "r²SCAN", "starting_structure": "a calculated one from the Alexandria database"}, "ground_state": {"method": "r²SCAN", "program": "dft", "energy_above_hull_meV_per_atom": 82, "magnetic_order": "none"}, "notes_on_the_results": {"notes": ["The free electrons' plasma energy is 11.03 eV (11.5 perpendicular to the bc plane, 10.8 along b and 10.8 along c). With the transitions between bands, the lowest plasmon lies at 14.77 eV, where the mean ε₁ rises through zero and ε₂, with the free electrons' part, is 0.09.", "The mean ε₂ of the transitions between bands is already over 1 at 0.3 eV, the lowest energy that is looked at, so no onset is given. A clear window, in which it stays under 1 just above the plasmon, is looked for only where the plasmon lies under 5 eV.", "The absorption of a small sphere of it in water has no strong, clear peak between 0.5 and 5 eV, but rises to 18 μm² per μm³ by 5 eV. The sphere's plasmon needs ε₁ near −3.5 and a small ε₂."]}, "run_times": {"this_property": ["r²SCAN single point with independent-particle optics (12 atoms, 324 k-points, 110 bands, k·p interpolation between the k-points): 1.8 min on 16 vCPUs (AMD EPYC)."]}}